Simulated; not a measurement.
{"series": "CH3CH(C)CH3*, on the clean faces of conductors", "what_changes": "the face", "about": "These values are gathered from the members' own records, and the series may have further members that aren't given here. A pair of members is compared in the methods that have both. The methods disagree on it if two put it in opposite orders, each by more than any stated margin, and it's otherwise too close to tell if one is within that margin. Signs are counted likewise. A percentage is null where the mean size is within the margin. Agreement between methods doesn't show that they're right.", "quantities": [{"quantity": "the energy of 4 CH4(g) → CH3CH(C)CH3* + 4.5 H2(g), in eV", "methods_and_checks": ["Plane-wave PAW DFT. rev-vdW-DF2 made the structures and vibrations, from starts that learned potentials proposed, and r²SCAN+rVV10, optB88-vdW and RPBE are single points on those structures. optB88-vdW is close kin to rev-vdW-DF2, so their agreement shows little, and RPBE has no dispersion, so it binds large fragments too weakly. A star marks what is adsorbed. Each fragment is alone in its cell on a clean face, where a film that grows is crowded and rough. Energies are electronic, with no zero-point energy unless they say so. Against 9 binding energies of H, O and small molecules on Ru, Rh and Ir, derived from measurements, the mean absolute error was 0.33 eV (29% of the mean size) in rev-vdW-DF2, 0.49 (43%) in r²SCAN+rVV10, 0.33 (29%) in optB88-vdW and 0.29 (25%) in RPBE. In rev-vdW-DF2, all of them were too strong. RPBE's error is mostly that of NH₃ and two alkanes, which it binds too weakly or not at all. In rev-vdW-DF2, 7 differences between them of over 0.2 eV (0.61 on average) were 25% off, and 100% had the right sign. So rev-vdW-DF2 missed our pass mark (0.2 eV and 25%, with differences under 50% off and 85% right in sign). Trends between faces are barely tested. No measured case had a halogen, a precursor or a large ligand, or was on Mo or a compound."], "members": [{"member": "CoAl(110)", "rev-vdW-DF2": 2.21, "r²SCAN+rVV10": 2.46, "optB88-vdW": 2.24, "RPBE": 3.45}, {"member": "NiAl(110)", "rev-vdW-DF2": 3.13, "r²SCAN+rVV10": 3.43, "optB88-vdW": 3.11, "RPBE": 4.4}, {"member": "γ-TiAl(110)", "rev-vdW-DF2": 2.56, "r²SCAN+rVV10": 2.9, "optB88-vdW": 2.53, "RPBE": 3.93}], "agreement": {"margin": 0.05, "all methods but RPBE": {"on_each_member's_sign": {"agree": 3, "disagree": 0}, "on_each_pair's_order": {"agree": 3, "disagree": 0}}, "all methods": {"on_each_member's_sign": {"agree": 3, "disagree": 0}, "on_each_pair's_order": {"agree": 3, "disagree": 0}}, "r²SCAN+rVV10 against rev-vdW-DF2": {"on_each_member's_sign": {"agree": 3, "disagree": 0}, "on_each_pair's_order": {"agree": 3, "disagree": 0}, "mean_difference": 0.297, "mean_absolute_difference_as_percent_of_the_mean_size": 11.3, "mean_absolute_difference_in_changes_between_members_as_percent_of_their_mean_size": 9.8}, "optB88-vdW against rev-vdW-DF2": {"on_each_member's_sign": {"agree": 3, "disagree": 0}, "on_each_pair's_order": {"agree": 3, "disagree": 0}, "mean_difference": -0.00667, "mean_absolute_difference_as_percent_of_the_mean_size": 1.0, "mean_absolute_difference_in_changes_between_members_as_percent_of_their_mean_size": 6.5}, "RPBE against rev-vdW-DF2": {"on_each_member's_sign": {"agree": 3, "disagree": 0}, "on_each_pair's_order": {"agree": 3, "disagree": 0}, "mean_difference": 1.29, "mean_absolute_difference_as_percent_of_the_mean_size": 49.1, "mean_absolute_difference_in_changes_between_members_as_percent_of_their_mean_size": 14.1}}}]}